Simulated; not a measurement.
{"formula": "C6H14ClNO3Zn", "space_group": "P-1", "property": "electric field gradients and quadrupole couplings", "method": {"name": "r²SCAN+rVV10", "program": "dft", "known_error": "In our tests on 74 crystals, 83 quadrupole couplings of various elements lay typically 10% from the measured ones, and within 25% four times in five, though small ones can be far off."}, "notes": ["The gradients are for atoms at rest. Vzz is the tensor's principal value of largest size. A coupling is the size of eQVzz/h, for the isotope's tabulated quadrupole moment Q (Stone, IAEA, INDC(NDS)-0833, 2021). A site's number counts its element's sites in the structure's order.", "Our tests had no ²H, and no ¹⁴N in a molecule. Where water or a CH₃, NH₃ or NH₄ group turns, a measured coupling is an average, and can be far smaller.", "The remaining notes are on the crystal's structure and ground state.", "In a crystal of molecules, the gap in r²SCAN+rVV10 was typically 35 to 45% narrower than by G₀W₀ in our tests."], "caution": "Some of these results are doubtful; see the notes after them.", "values": {"sites": {"N": {"Vzz_1e21_V_per_m2": -9.17, "asymmetry": 0.01, "isotope": "14N", "quadrupole_coupling_size_MHz": 4.53, "highest_NQR_line_MHz": 3.41}, "H1": {"Vzz_1e21_V_per_m2": 2.63, "asymmetry": 0.08, "isotope": "2H", "quadrupole_coupling_size_MHz": 0.182, "highest_NQR_line_MHz": 0.14}, "H2": {"Vzz_1e21_V_per_m2": 2.63, "asymmetry": 0.05, "isotope": "2H", "quadrupole_coupling_size_MHz": 0.182, "highest_NQR_line_MHz": 0.139}, "H3": {"Vzz_1e21_V_per_m2": 2.61, "asymmetry": 0.07, "isotope": "2H", "quadrupole_coupling_size_MHz": 0.181, "highest_NQR_line_MHz": 0.139}, "H4": {"Vzz_1e21_V_per_m2": 2.58, "asymmetry": 0.06, "isotope": "2H", "quadrupole_coupling_size_MHz": 0.178, "highest_NQR_line_MHz": 0.137}, "H5": {"Vzz_1e21_V_per_m2": 2.54, "asymmetry": 0.07, "isotope": "2H", "quadrupole_coupling_size_MHz": 0.176, "highest_NQR_line_MHz": 0.135}, "H6": {"Vzz_1e21_V_per_m2": 1.92, "asymmetry": 0.25, "isotope": "2H", "quadrupole_coupling_size_MHz": 0.132, "highest_NQR_line_MHz": 0.108}, "H7": {"Vzz_1e21_V_per_m2": 2.15, "asymmetry": 0.2, "isotope": "2H", "quadrupole_coupling_size_MHz": 0.149, "highest_NQR_line_MHz": 0.119}, "H8": {"Vzz_1e21_V_per_m2": 2.6, "asymmetry": 0.05, "isotope": "2H", "quadrupole_coupling_size_MHz": 0.18, "highest_NQR_line_MHz": 0.137}, "H9": {"Vzz_1e21_V_per_m2": 2.61, "asymmetry": 0.05, "isotope": "2H", "quadrupole_coupling_size_MHz": 0.18, "highest_NQR_line_MHz": 0.138}, "H10": {"Vzz_1e21_V_per_m2": 2.63, "asymmetry": 0.07, "isotope": "2H", "quadrupole_coupling_size_MHz": 0.182, "highest_NQR_line_MHz": 0.14}, "H11": {"Vzz_1e21_V_per_m2": 2.73, "asymmetry": 0.08, "isotope": "2H", "quadrupole_coupling_size_MHz": 0.189, "highest_NQR_line_MHz": 0.146}, "H12": {"Vzz_1e21_V_per_m2": 2.59, "asymmetry": 0.06, "isotope": "2H", "quadrupole_coupling_size_MHz": 0.179, "highest_NQR_line_MHz": 0.137}, "H13": {"Vzz_1e21_V_per_m2": 2.69, "asymmetry": 0.07, "isotope": "2H", "quadrupole_coupling_size_MHz": 0.186, "highest_NQR_line_MHz": 0.143}, "H14": {"Vzz_1e21_V_per_m2": 2.68, "asymmetry": 0.07, "isotope": "2H", "quadrupole_coupling_size_MHz": 0.185, "highest_NQR_line_MHz": 0.142}, "Zn": {"Vzz_1e21_V_per_m2": -5.4, "asymmetry": 0.33, "isotope": "67Zn", "quadrupole_coupling_size_MHz": 15.9, "highest_NQR_line_MHz": 4.68}, "C1": {"Vzz_1e21_V_per_m2": 2.74, "asymmetry": 0.29}, "C2": {"Vzz_1e21_V_per_m2": 2.7, "asymmetry": 0.29}, "C3": {"Vzz_1e21_V_per_m2": 3.33, "asymmetry": 0.23}, "C4": {"Vzz_1e21_V_per_m2": 4.21, "asymmetry": 0.18}, "C5": {"Vzz_1e21_V_per_m2": 2.78, "asymmetry": 0.31}, "C6": {"Vzz_1e21_V_per_m2": 4.01, "asymmetry": 0.18}, "O1": {"Vzz_1e21_V_per_m2": 14.7, "asymmetry": 0.15, "isotope": "17O", "quadrupole_coupling_size_MHz": 9.07, "highest_NQR_line_MHz": 2.71}, "O2": {"Vzz_1e21_V_per_m2": -14.9, "asymmetry": 0.95, "isotope": "17O", "quadrupole_coupling_size_MHz": 9.22, "highest_NQR_line_MHz": 2.46}, "O3": {"Vzz_1e21_V_per_m2": -14.7, "asymmetry": 0.94, "isotope": "17O", "quadrupole_coupling_size_MHz": 9.11, "highest_NQR_line_MHz": 2.43}, "Cl": {"Vzz_1e21_V_per_m2": 9.73, "asymmetry": 0.01, "Vzz_axis": "towards a neighbouring Zn", "isotope": "35Cl", "quadrupole_coupling_size_MHz": 19.2, "highest_NQR_line_MHz": 9.61}}}, "structure": {"cell": {"a": 7.28, "b": 7.918, "c": 8.223, "alpha": 89.15, "beta": 76.48, "gamma": 74.9}, "sites": [["N", "2i", 0.1509, 0.215, 0.2652], ["H", "2i", 0.0452, 0.9365, 0.6534], ["H", "2i", 0.0734, 0.7599, 0.5115], ["H", "2i", 0.0508, 0.4832, 0.3276], ["H", "2i", 0.1827, 0.8501, 0.2446], ["H", "2i", 0.231, 0.5505, 0.6938], ["H", "2i", 0.2206, 0.5426, 0.9695], ["H", "2i", 0.2328, 0.8653, 0.9685], ["H", "2i", 0.2424, 0.3722, 0.4215], ["H", "2i", 0.3019, 0.0323, 0.4143], ["H", "2i", 0.3391, 0.7284, 0.6679], ["H", "2i", 0.3445, 0.5617, 0.183], ["H", "2i", 0.443, 0.8028, 0.1756], ["H", "2i", 0.4487, 0.0928, 0.2314], ["H", "2i", 0.4795, 0.3407, 0.1431], ["Zn", "2i", 0.1371, 0.2169, 0.0069], ["C", "2i", 0.0441, 0.7994, 0.6445], ["C", "2i", 0.1888, 0.3811, 0.3066], ["C", "2i", 0.2036, 0.691, 0.7237], ["C", "2i", 0.3051, 0.9032, 0.1844], ["C", "2i", 0.3097, 0.0618, 0.2825], ["C", "2i", 0.3332, 0.4298, 0.1607], ["O", "2i", 0.1531, 0.7211, 0.9005], ["O", "2i", 0.2707, 0.4198, 0.0098], ["O", "2i", 0.2843, 0.9538, 0.0201], ["Cl", "2i", 0.1785, 0.2022, 0.7269]], "relaxed_in": "r²SCAN+rVV10", "starting_structure": "a measured one from the Crystallography Open Database"}, "ground_state": {"method": "r²SCAN+rVV10", "program": "dft", "energy_above_hull_meV_per_atom": 157, "magnetic_order": "none"}, "notes_on_the_results": {"notes": ["By Löwdin's projections, Cl's p orbital along the axis of Vzz holds 1.81 electrons, and the two across it 1.95 each on average. These counts move charge from anions to cations, so they compare only between sites with like neighbours, and to about 0.03 electron. In our tests an imbalance of under 0.2 electron followed the gradient poorly.", "Where the asymmetry is near 1, Vzz's sign and axis say little."]}, "run_times": {"this_property": ["r²SCAN+rVV10 single point with electric field gradients (52 atoms, 96 k-points): 15 s on 16 vCPUs (AMD EPYC).", "r²SCAN+rVV10 single point (52 atoms, 96 k-points): 30 s on 16 vCPUs (AMD EPYC).", "Together these used 12 vCPU-minutes."]}}